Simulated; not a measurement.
{"material": "amorphous SiO₂/largely crystalline HfO₂ with an oxide layer of 75% Ho and 25% Ba", "family": "dipole layers between amorphous silica and largely crystalline hafnia", "design": {"dopant": "Ba", "codopant": "Ho", "share": 75}, "added_cations_1e14_per_cm2": {"Ba": 1.81, "Ho": 5.44}, "method": "Learned potentials made this structure. NEP89 quenched the two films, and PET-MAD relaxed them, and then, with every mass set to 25 u, melted the middle of the stack at 5000 K, held it at 3200 K for 4.5 ps, cooled it to 1400 K in 9 ps and then to 100 K, and relaxed it. r²SCAN in our DFT code at 500 eV (PAW, Γ point, dipole correction) then relaxed it for up to 12 steps, towards 0.12 eV/Å. Atoms tagged 0 stayed where the potentials put them, and those tagged 2 moved as one body. The undoped stacks' and crystalline oxides' values were calculated beforehand in our DFT code, with the same PAW files. A threshold shift is the vacuum step of a blank, which is the same stack with a layer of HfO₂, less this stack's. The learned potential is poor for open 4f shells, so it melted Y in place of Ho, and only the DFT relaxation tells the two apart. There Ho is trivalent, with its 4f electrons held in the core, so their levels are left out of the gap.", "check_against_measurements": "This method missed its check: for six elements, differences between mean shifts were 0.32 V off, where 0.25 was allowed and predicting no change gives 0.44. That supports a large change's direction, and not its size. The other quantities are unchecked. No measured shift was compared for Ba. No measured shift was compared for Ho.", "limits": "There is no silicon channel, gate metal or fixed charge, and the layer was put at the interface by hand. The potentials have no explicit long-range electrostatics. PET-MAD's energies favour large dipoles more than r²SCAN's do, so it probably exaggerates differences between layers. The slab's free faces can set its gap. The melt's height is fixed by an assumed volume for each oxide, which the added thickness mostly repeats.", "note": "This is one small glass. Its step scatters from glass to glass by 0.6 to 1.2 V, depending on the layer, so only the mean of many is a prediction. A state's shares are as our DFT code divides it among the atoms, and another division would give other shares.", "caution": "Some of these results are doubtful; see the notes after them.", "zero_of_the_shifts": "The blank only adds HfO₂ to HfO₂, which should shift nothing, yet its vacuum step lies 0.26 ± 0.05 V from that of the stack with no layer, for an unknown cause. So the zero of these shifts is unsure by about that much, and those from the blank were mostly more negative than the measured ones.", "threshold_shift_of_all_cells_V": {"mean": -0.553, "standard_error": 0.078, "cells": 128, "mean_from_the_stack_with_no_layer": -0.289}, "r2SCAN": {"vacuum_step_hafnia_less_silica_eV": -1.464, "slab_gap_eV": 3.429, "highest_filled_state_shares": {"O": 0.95, "Si": 0.01, "Hf": 0.0, "Ho": 0.04, "Ba": 0.0}, "lowest_empty_state_shares": {"O": 0.4, "Si": 0.0, "Hf": 0.6, "Ho": 0.0, "Ba": 0.0}, "threshold_shift_V": 0.496, "largest_force_left_eV_per_angstrom": 0.078, "dopants": {"Ba": {"effective_coordination_number": 6.44, "oxygen_bond_angstrom": 2.772, "share_of_its_oxygens_on_Si": 0.79, "share_of_its_oxygens_on_Hf": 0.21}, "Ho": {"effective_coordination_number": 5.73, "oxygen_bond_angstrom": 2.274, "share_of_its_oxygens_on_Si": 0.31, "share_of_its_oxygens_on_Hf": 0.69}}, "Si_O_Si_bridges": 43, "oxygens_on_one_Si": 10, "O_O_bonds": 0}, "structure_from_the_learned_potentials": {"cell_angstrom": [10.5, 10.5, 30.0], "elements": "O O O Si O O Si O O Si Si Si O O Si Si O Si O Si O Si Si Si O O Si O Si O O O Si Si O O Si O O Si O O Si O O O O O O O O O O Si O Si Si O O Si O O O O O O O O Si O O O O Hf Hf O O O O O O O O Hf Hf O O Hf O O O Hf O O O O Hf Hf O O O O Hf O Hf O O O Hf O Hf Hf O O O O O Hf Hf Hf O O O Hf Hf O O Hf O Hf O O O Hf O Hf O O O O Hf O Hf O Ho O O O O Ho O Ho O Ba O O O Ho Ba Ho O Ho O", "tags": "0110111100111100010000100000110111010111101111010000110011100111100010102121122122212112121111111122221112222122121112211221221112222211211222111111111111111111111", "positions_angstrom": [[9.99, 1.163, 5.664], [7.803, 2.404, 14.656], [5.184, 0.958, 13.031], [6.334, 0.602, 7.454], [10.122, 8.187, 9.643], [8.289, 5.181, 13.487], [0.557, 3.511, 14.596], [10.329, 8.716, 12.231], [8.33, 4.993, 8.157], [7.31, 4.896, 9.421], [0.165, 1.753, 9.559], [4.488, 8.697, 10.194], [8.168, 9.38, 10.927], [0.2, 2.92, 10.653], [10.016, 8.405, 8.045], [2.273, 7.023, 7.275], [2.165, 5.665, 6.376], [7.735, 5.562, 12.033], [5.89, 4.426, 8.741], [10.462, 2.546, 6.454], [2.137, 4.033, 8.446], [7.879, 7.685, 6.231], [5.226, 6.02, 10.876], [8.198, 4.75, 6.54], [9.816, 9.944, 7.544], [5.176, 10.099, 6.902], [4.969, 8.501, 7.124], [7.59, 0.715, 6.436], [6.646, 3.187, 15.459], [6.526, 6.299, 9.898], [8.616, 7.689, 7.669], [6.082, 5.622, 12.217], [1.173, 3.74, 11.684], [9.341, 8.233, 11.096], [2.608, 6.528, 8.8], [7.957, 4.409, 10.823], [9.007, 10.452, 6.219], [2.559, 3.085, 12.046], [4.05, 5.006, 10.365], [7.853, 0.255, 10.151], [7.368, 4.675, 15.92], [3.49, 7.952, 6.68], [5.427, 0.696, 11.5], [8.58, 6.854, 11.526], [9.307, 0.939, 9.968], [5.509, 9.626, 11.021], [8.546, 9.016, 5.468], [0.211, 3.818, 13.003], [6.987, 0.029, 8.819], [0.841, 7.789, 7.324], [8.214, 6.169, 5.697], [1.482, 3.083, 6.093], [4.376, 7.378, 11.146], [8.644, 5.297, 15.067], [6.249, 7.796, 6.386], [5.566, 3.624, 7.342], [2.586, 5.134, 9.638], [4.148, 1.237, 10.594], [1.526, 0.904, 9.753], [2.477, 4.132, 6.861], [10.492, 2.224, 8.036], [5.151, 3.432, 14.929], [6.944, 1.228, 11.09], [3.026, 9.404, 10.26], [8.934, 6.819, 15.518], [5.664, 2.043, 7.654], [4.088, 3.887, 6.714], [4.992, 8.235, 8.713], [2.699, 0.463, 10.8], [6.736, 4.058, 6.293], [1.476, 5.139, 10.832], [9.41, 3.754, 6.11], [3.514, 0.456, 22.519], [8.733, 0.521, 20.454], [2.102, 5.713, 23.004], [7.534, 3.864, 18.867], [2.363, 9.174, 20.918], [8.722, 2.214, 24.483], [8.724, 9.21, 24.484], [4.958, 5.732, 20.211], [0.986, 0.464, 22.718], [6.238, 3.965, 22.719], [0.664, 9.214, 24.53], [3.542, 7.364, 16.98], [10.018, 0.463, 24.111], [9.987, 9.476, 20.401], [5.0, 7.828, 18.47], [2.102, 9.213, 23.004], [6.635, 2.313, 16.884], [8.723, 5.715, 24.486], [0.362, 9.048, 17.448], [8.774, 3.85, 20.379], [7.478, 2.197, 20.84], [8.433, 10.051, 15.792], [8.018, 5.728, 20.828], [7.583, 7.683, 18.758], [3.841, 7.407, 20.412], [6.206, 2.229, 18.912], [8.766, 7.458, 22.526], [3.472, 9.211, 24.477], [8.766, 0.458, 22.527], [0.664, 2.214, 24.531], [9.708, 8.64, 15.89], [7.489, 9.266, 20.862], [1.069, 9.021, 19.306], [6.238, 0.466, 22.718], [3.513, 3.96, 22.52], [0.985, 3.963, 22.716], [4.766, 7.463, 24.105], [10.349, 4.09, 19.196], [7.354, 9.214, 23.011], [2.1, 2.214, 23.003], [10.466, 7.179, 19.54], [5.912, 2.213, 24.532], [2.531, 7.614, 18.836], [4.877, 9.198, 20.646], [2.336, 2.185, 20.857], [4.765, 0.462, 24.104], [10.018, 3.962, 24.11], [1.017, 2.299, 19.197], [2.429, 5.682, 20.78], [0.987, 7.462, 22.717], [6.239, 7.465, 22.72], [3.789, 3.975, 20.28], [4.766, 3.963, 24.104], [5.912, 5.713, 24.532], [7.651, 0.484, 18.745], [6.234, 9.302, 19.143], [10.029, 2.02, 20.534], [7.352, 2.214, 23.01], [3.471, 2.211, 24.474], [3.473, 5.714, 24.475], [0.666, 5.712, 24.53], [10.018, 7.462, 24.109], [4.939, 3.781, 18.472], [8.75, 7.577, 20.37], [3.515, 7.459, 22.519], [5.043, 0.428, 18.765], [2.136, 0.349, 18.932], [8.763, 3.962, 22.527], [7.353, 5.714, 23.012], [5.912, 9.215, 24.531], [3.671, 0.474, 20.362], [3.054, 8.838, 15.831], [1.267, 5.656, 18.754], [9.976, 4.426, 15.437], [2.209, 5.894, 16.85], [3.146, 1.723, 15.898], [4.83, 2.231, 20.521], [1.743, 0.243, 16.307], [2.267, 0.382, 12.35], [3.558, 2.174, 13.747], [0.501, 9.54, 14.778], [2.163, 8.433, 13.113], [4.856, 5.908, 16.619], [2.097, 3.886, 14.816], [0.128, 1.456, 17.672], [6.269, 5.704, 18.239], [9.542, 0.693, 13.051], [3.534, 3.97, 16.504], [2.434, 3.709, 18.698], [8.767, 1.524, 16.471], [0.219, 1.95, 14.98]]}, "structure_after_r2SCAN": {"cell_angstrom": [10.5, 10.5, 30.0], "elements": "O O O Si O O Si O O Si Si Si O O Si Si O Si O Si O Si Si Si O O Si O Si O O O Si Si O O Si O O Si O O Si O O O O O O O O O O Si O Si Si O O Si O O O O O O O O Si O O O O Hf Hf O O O O O O O O Hf Hf O O Hf O O O Hf O O O O Hf Hf O O O O Hf O Hf O O O Hf O Hf Hf O O O O O Hf Hf Hf O O O Hf Hf O O Hf O Hf O O O Hf O Hf O O O O Hf O Hf O Ho O O O O Ho O Ho O Ba O O O Ho Ba Ho O Ho O", "tags": "0110111100111100010000100000110111010111101111010000110011100111100010102121122122212112121111111122221112222122121112211221221112222211211222111111111111111111111", "positions_angstrom": [[9.99, 1.163, 5.664], [7.786, 2.519, 14.52], [5.171, 0.987, 13.022], [6.334, 0.602, 7.454], [10.131, 8.194, 9.639], [8.286, 5.218, 13.456], [0.515, 3.565, 14.519], [10.318, 8.688, 12.23], [8.33, 4.993, 8.157], [7.31, 4.896, 9.421], [0.152, 1.753, 9.553], [4.49, 8.714, 10.186], [8.169, 9.377, 10.922], [0.147, 2.933, 10.632], [10.016, 8.405, 8.045], [2.273, 7.023, 7.275], [2.165, 5.665, 6.376], [7.724, 5.574, 12.008], [5.89, 4.426, 8.741], [10.462, 2.546, 6.454], [2.137, 4.033, 8.446], [7.879, 7.685, 6.231], [5.218, 6.032, 10.858], [8.198, 4.75, 6.54], [9.816, 9.944, 7.544], [5.176, 10.099, 6.902], [4.969, 8.501, 7.124], [7.59, 0.715, 6.436], [6.598, 3.262, 15.309], [6.52, 6.304, 9.881], [8.616, 7.689, 7.669], [6.073, 5.645, 12.201], [1.122, 3.774, 11.639], [9.338, 8.228, 11.081], [2.608, 6.528, 8.8], [7.942, 4.402, 10.823], [9.007, 10.452, 6.219], [2.49, 3.084, 11.994], [4.038, 5.01, 10.367], [7.848, 0.249, 10.148], [7.3, 4.743, 15.842], [3.49, 7.952, 6.68], [5.43, 0.716, 11.498], [8.567, 6.852, 11.477], [9.306, 0.924, 9.951], [5.504, 9.642, 11.026], [8.546, 9.016, 5.468], [0.158, 3.914, 12.945], [6.987, 0.029, 8.819], [0.841, 7.789, 7.324], [8.214, 6.169, 5.697], [1.482, 3.083, 6.093], [4.373, 7.392, 11.128], [8.619, 5.334, 15.03], [6.249, 7.796, 6.386], [5.566, 3.624, 7.342], [2.58, 5.136, 9.627], [4.157, 1.259, 10.582], [1.521, 0.924, 9.767], [2.477, 4.132, 6.861], [10.492, 2.224, 8.036], [5.104, 3.509, 14.778], [6.948, 1.233, 11.083], [3.034, 9.43, 10.246], [8.93, 6.852, 15.474], [5.664, 2.043, 7.654], [4.088, 3.887, 6.714], [4.992, 8.235, 8.713], [2.71, 0.486, 10.792], [6.736, 4.058, 6.293], [1.445, 5.16, 10.793], [9.41, 3.754, 6.11], [3.469, 0.545, 22.289], [8.699, 0.611, 20.221], [2.056, 5.802, 22.774], [7.491, 3.945, 18.646], [2.319, 9.266, 20.692], [8.677, 2.304, 24.254], [8.679, 9.299, 24.255], [4.905, 5.822, 19.982], [0.941, 0.553, 22.489], [6.192, 4.054, 22.489], [0.619, 9.303, 24.301], [3.507, 7.458, 16.791], [9.973, 0.552, 23.881], [9.936, 9.559, 20.185], [4.955, 7.907, 18.281], [2.057, 9.302, 22.774], [6.569, 2.348, 16.699], [8.678, 5.804, 24.256], [0.256, 9.17, 17.261], [8.721, 3.944, 20.152], [7.425, 2.276, 20.613], [8.413, 10.13, 15.54], [7.957, 5.818, 20.599], [7.535, 7.768, 18.536], [3.795, 7.504, 20.191], [6.156, 2.315, 18.716], [8.72, 7.547, 22.296], [3.427, 9.3, 24.247], [8.721, 0.548, 22.298], [0.619, 2.303, 24.302], [9.676, 8.716, 15.679], [7.44, 9.361, 20.632], [1.014, 9.105, 19.092], [6.193, 0.555, 22.488], [3.468, 4.049, 22.291], [0.94, 4.052, 22.486], [4.72, 7.552, 23.876], [10.317, 4.204, 19.016], [7.309, 9.303, 22.782], [2.055, 2.303, 22.773], [10.423, 7.262, 19.33], [5.867, 2.302, 24.302], [2.477, 7.704, 18.622], [4.836, 9.289, 20.438], [2.279, 2.27, 20.628], [4.72, 0.551, 23.874], [9.973, 4.052, 23.88], [0.956, 2.409, 18.988], [2.38, 5.772, 20.548], [0.942, 7.552, 22.488], [6.194, 7.554, 22.49], [3.738, 4.068, 20.054], [4.72, 4.052, 23.875], [5.867, 5.802, 24.303], [7.621, 0.567, 18.508], [6.192, 9.387, 18.929], [9.979, 2.116, 20.322], [7.307, 2.303, 22.78], [3.426, 2.3, 24.244], [3.428, 5.804, 24.246], [0.62, 5.801, 24.3], [9.973, 7.551, 23.88], [4.904, 3.874, 18.27], [8.703, 7.665, 20.138], [3.47, 7.548, 22.289], [4.997, 0.514, 18.565], [2.082, 0.434, 18.697], [8.718, 4.051, 22.298], [7.308, 5.803, 22.782], [5.867, 9.304, 24.302], [3.615, 0.559, 20.131], [3.01, 8.967, 15.7], [1.226, 5.751, 18.548], [9.93, 4.433, 15.41], [2.172, 5.996, 16.649], [3.095, 1.826, 15.793], [4.77, 2.322, 20.309], [1.662, 0.361, 16.158], [2.293, 0.394, 12.345], [3.535, 2.2, 13.676], [0.509, 9.617, 14.634], [2.2, 8.416, 13.049], [4.816, 5.992, 16.43], [2.049, 3.971, 14.71], [0.032, 1.536, 17.512], [6.223, 5.785, 18.034], [9.596, 0.734, 12.923], [3.496, 4.071, 16.343], [2.388, 3.812, 18.471], [8.684, 1.563, 16.305], [0.212, 1.992, 14.871]]}, "notes_on_the_results": {"known_limit": "Where our DFT code holds a lanthanide's 4f shell in the core, it uses pslibrary's PAW files with an added f projector. That projector was set by agreement with VASP, so a repeat in VASP isn't wholly independent. "}, "run_times": ["melt and quench of 2 cells with the learned potential PET-MAD, 64 runs (163 atoms): 2,783 to 5,676 s each on 4 vCPUs (AMD EPYC, Intel Xeon).", "r²SCAN relaxation in our DFT code, 128 runs (163 atoms): 131 to 1,271 s each on 16 vCPUs (AMD EPYC, Intel Xeon).", "HSE06 single point in our DFT code, 4 runs (163 atoms): 660 to 1,453 s each on 16 vCPUs (Intel Xeon)."]}